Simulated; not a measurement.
{"formula": "V2Ni2Rh", "space_group": "C2/m", "property": "relaxed structure and formation energy", "method": {"name": "r²SCAN", "program": "dft", "known_error": "On magnetic metals in our tests, it missed measured formation enthalpies by 0.08 eV per atom and volumes by 2% on average. Its competing phases and elements may have used any of our builds. Put on one zero, their energies agreed within 0.13 meV per atom in nine of ten, but about one magnetic run in fifty ended in another state."}, "notes": ["A learned potential took the relaxation's first steps, and DFT finished it. No distortion of lower symmetry was looked for, except any that an order of spins or orbitals brings, so the crystal may be unstable against one.", "The hull is built from a list of measured and predicted phases of these elements, in the same method. Most of those were relaxed by a learned potential and then loosely by DFT, which in a few left the potential's cell as it was.", "In our tests the cohesive energies of 22 transition metals missed by 0.4 eV per atom on average, and a compound carries its elements' errors in proportion.", "The states at the Fermi level are averaged over about 0.1 eV.", "The formation energy is relative to bcc V, ferromagnetic fcc Ni and fcc Rh.", "Our list of phases has no other structure of this formula, so none was compared.", "r²SCAN can give a metal moments that are too large, or that the real one lacks, and can choose the wrong order."], "values": {"formation_energy_eV_per_atom": -0.23, "energy_above_hull_meV_per_atom": 86, "cohesive_energy_eV_per_atom": 5.05, "band_gap_eV": 0.0, "states_at_fermi_level_per_eV_per_atom": 0.77, "unenhanced_sommerfeld_coefficient_mJ_per_K2_per_mol_of_atoms": 1.81, "density_g_per_cm3": 8.76, "volume_Å3_per_atom": 12.21, "magnetic_order": "antiferromagnetic", "kind_of_order_is_decided_in_this_method": true, "net_moment_μB_per_formula_unit": 0.0, "dimensions_of_bonding": 3, "is_polar": false, "nearest_neighbours_Å": {"V–Ni": 2.51, "V–Rh": 2.53}, "neighbours": {"V": "6 Ni at 2.51 to 2.64 Å, 3 Rh (2 at 2.53 and 1 at 2.68 Å) and 3 V (1 at 2.59 and 2 at 2.72 Å) [cuboctahedron]", "Ni": "6 V at 2.51 to 2.64 Å, 3 Ni (1 at 2.52 and 2 at 2.59 Å) and 3 Rh at 2.61 Å [cuboctahedron]", "Rh": "6 V (4 at 2.53 and 2 at 2.68 Å) and 6 Ni at 2.61 Å [cuboctahedron]"}, "shortest_distances_of_other_pairs_Å": {"Rh–Rh": 3.62}, "lowest_mixture_of_other_formulas": [{"formula": "VNi3", "space_group": "I4/mmm", "share_of_atoms": 0.533, "formation_energy_eV_per_atom": -0.223, "structure_is_from": "the Materials Project"}, {"formula": "VRh", "space_group": "Cmmm", "share_of_atoms": 0.333, "formation_energy_eV_per_atom": -0.442, "structure_is_from": "the Materials Project"}, {"formula": "V3Rh", "space_group": "Pm-3n", "share_of_atoms": 0.133, "formation_energy_eV_per_atom": -0.365, "structure_is_from": "the Materials Project"}], "energy_above_that_mixture_meV_per_atom": 86}, "structure": {"cell": {"a": 8.125, "b": 3.619, "c": 5.789, "beta": 134.15}, "sites": [["V", "4i", 0.4171, 0, 0.2115], ["Ni", "4i", 0.195, 0, 0.5962], ["Rh", "2a", 0, 0, 0]], "relaxed_in": "r²SCAN", "before_relaxation": {"source": "a calculated one from the Alexandria database", "space_group": "C2/m", "cell": {"a": 8.257, "b": 3.622, "c": 5.868, "beta": 134.62}, "sites": [["V", "4i", 0.4159, 0, 0.2081], ["Ni", "4i", 0.193, 0, 0.5969], ["Rh", "2a", 0, 0, 0]]}}, "run_times": {"relaxation_and_ground_state": ["The learned potential PET-OMat, first guess at the structure, which DFT may not use (5 atoms): 10 s on 4 vCPUs (AMD EPYC).", "r²SCAN single point, 5 runs (5 atoms): from 15 s (500 k-points, light settings) to 28 s (600 k-points, spin-polarised, light settings) on 4 vCPUs (Intel Xeon), summing to 1.9 min.", "r²SCAN single point, 10 runs (spin-polarised): from 7 s to 22 s (both of those: 10 atoms, 288 k-points, light settings) on 16 vCPUs, summing to 2.5 min.", "r²SCAN relaxation, 4 runs (spin-polarised): from 12 s (10 atoms, 320 k-points, 6 steps) to 32 s (10 atoms, 300 k-points, 6 steps) on 16 vCPUs, summing to 79 s.", "r²SCAN single point (5 atoms, 500 k-points, spin-polarised, light settings): 6.7 min on 4 vCPUs (Intel Xeon).", "r²SCAN single point, 2 runs (10 atoms, spin-polarised, light settings): 47 s (288 k-points) and 82 s (300 k-points) on 16 vCPUs.", "r²SCAN single point with band energies (10 atoms, 800 k-points, bands at 482 k-points, spin-polarised): 37 s on 16 vCPUs (AMD EPYC).", "Together these used 2.3 vCPU-hours."]}}